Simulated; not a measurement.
{"formula": "KMoCl6", "space_group": "C2/c", "property": "magnetic ordering temperature, exchange couplings and magnons", "method": {"name": "r²SCAN+U+rVV10 (U = 2.7 eV on Mo) fit to collinear orders' energies, with a classical Monte Carlo", "program": "The DFT code and UppASD 6.0.2", "known_error": "On oxides and fluorides with a U it was mostly too low, and came within a quarter of the measured ordering temperature for 7 of 9 in our first test but only 1 of 11 in a second, where it gave 0.1 to 2 times the measured one, and it was far too high for a ferromagnetic iodide."}, "notes": ["These values belong to the calculated collinear order, which may well not be the real one, and another order would have others.", "The couplings are from the energies of collinear orders, with the relaxed crystal held. 14 runs were made, in cells of up to 32 atoms. The k-meshes have 12 to 24 points.", "The magnons are from linear spin-wave theory without anisotropy.", "The Curie–Weiss temperature is much rougher than an ordering temperature, and can have the wrong sign where couplings compete.", "A coupling's neighbours are the number of such pairs that an atom of its first site has, on average.", "With the same couplings, quantum spins S would have mean-field and Curie–Weiss temperatures (S + 1)/S times as large as these classical ones.", "With a U the couplings and magnons may still be too strong. Classical spins order too low, which can hide that in the temperature.", "The remaining notes are on the crystal's structure and ground state.", "r²SCAN+U+rVV10 can choose the wrong magnetic order, or give one to a crystal that really has none."], "caution": "The crystal's structure or ground state is in some doubt; see the notes after the results.", "values": {"neel_temperature_K": 3.0, "mean_field_temperature_K": 4.3, "curie_weiss_temperature_K": 0.92, "model_keeps_the_order": true, "magnon_bandwidth_meV": 3.5, "fastest_magnon_speed_km_per_s": 0.95, "slowest_magnon_speed_km_per_s": 0.39, "mean_spins_with_what_they_induce_μB": {"Mo": 1.0}, "chief_couplings": [{"pair": "Mo–Mo", "distance_Å": 6.33, "neighbours": 2, "spins": "parallel", "J_meV": 0.21}, {"pair": "Mo–Mo", "distance_Å": 6.33, "neighbours": 2, "spins": "parallel", "J_meV": 0.11}, {"pair": "Mo–Mo", "distance_Å": 6.86, "neighbours": 4, "spins": "opposed", "J_meV": -0.15}, {"pair": "Mo–Mo", "distance_Å": 6.88, "neighbours": 2, "spins": "opposed", "J_meV": 0.11}, {"pair": "Mo–Mo", "distance_Å": 7.64, "neighbours": 2, "spins": "opposed", "J_meV": -0.03}, {"pair": "Mo–Mo", "distance_Å": 8.28, "neighbours": 2, "spins": "parallel", "J_meV": 0.01}]}, "structure": {"cell": {"a": 9.585, "b": 8.276, "c": 10.936, "beta": 96.09}, "sites": [["K", "4e", 0, 0.5023, 0.25], ["Mo", "4c", 0.25, 0.25, 0], ["Cl", "8f", 0.028, 0.1736, 0.9182], ["Cl", "8f", 0.1793, 0.478, 0.5109], ["Cl", "8f", 0.1894, 0.1992, 0.2008]], "relaxed_in": "r²SCAN+U+rVV10 (U = 2.7 eV on Mo)", "starting_structure": "a guess, made by putting other elements into another crystal's structure, and relaxing or resizing it with learned potentials"}, "ground_state": {"method": "r²SCAN+U+rVV10", "program": "dft", "energy_above_hull_meV_per_atom": 14, "magnetic_order": "antiferromagnetic", "kind_of_order_is_decided_in_this_method": false}, "notes_on_the_results": {"notes": ["They are fitted to E = −Σ J e·e over pairs of unit vectors, so a positive J favours parallel spins. There are 6 couplings, out to 8.3 Å, which take in those of longer bonds. The fit misses the energies by 0.01 meV per spin, where those energies span 1.2 meV per spin.", "All of one atom's couplings add up to: Mo +1.10 meV. In such a sum each counts as positive where it favours this order. In the model, parallel spins lie 0.43 meV per spin above this order, with the structure held.", "In the model this order is stable against every small turn, so no spiral, canting or other order lies lower.", "The remaining notes are on the crystal's structure and ground state.", "The magnetic order is undecided, since the lowest states are too close to rank with confidence.", "The gap depends on the order: in r²SCAN+U+rVV10 and on the same k-points, another state, with a net moment of 1.0 μB per formula unit, has a gap that is 0.18 eV narrower.", "The gap in r²SCAN+U+rVV10 may be too narrow, but a U on Mo or W can also open a gap in a crystal that is really a metal."]}, "run_times": {"this_property": ["r²SCAN+U+rVV10 single point, 13 runs (spin-polarised): from 10 s (16 atoms, 24 k-points) to 63 s (32 atoms, 16 k-points) on 16 vCPUs (Intel Xeon), summing to 6.5 min.", "r²SCAN+U+rVV10 single point (16 atoms, 24 k-points, spin-polarised): 26 s on 4 vCPUs (Intel Xeon).", "UppASD, classical Heisenberg Monte Carlo temperature scan with the model's ground state and spin waves (2 spins and 14 couplings per cell, supercells of some thousands of spins): 22 s on 16 vCPUs (AMD EPYC).", "Together these used 1.8 vCPU-hours."]}}